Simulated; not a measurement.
{"formula": "Mg2GaSbN4", "space_group": "Pmn2_1", "property": "point defect", "of": {"defect": "Al on Mg's site"}, "method": {"name": "HSE06 supercell at one k-point, with the atoms held where r²SCAN left them after a search in PBEsol, and corrected for its size", "program": "VASP 6.6.1, with our DFT code for the band gap and the permittivities, and pydefect 0.10.1 for the correction"}, "notes": ["Charges from +1 to −1 were calculated, in a supercell of 64 atoms whose images lie 10.3 Å apart. There, at one mean-value k-point, away from Γ, VASP relaxed eleven defect structures with PBEsol, and then, with r²SCAN, the best at each charge that the defect held. A relaxation stops, often at its first step in the second functional, once it is predicted to gain under 4 meV more in the first or 8 meV in the second, and that gain is counted. One that runs out of steps may have up to 50 meV left. The size correction (after Kumagai and Oba) uses a static permittivity of 7.9 to 9.8 by axis.", "Only the nearest neighbours are listed, so longer bonds may be left out.", "The remaining notes are on the crystal's structure and ground state.", "The gap in r²SCAN is typically 20 to 30% too narrow, by our tests."], "caution": "Some of these results are doubtful; see the notes after them.", "values": {"host_band_gap_eV": 2.64, "stable_charges": [1, 0], "transition_levels": [{"charges": "+1/0", "above_valence_band_eV": 2.61, "below_conduction_band_eV": 0.03, "kind": "shallow donor"}]}, "structure": {"cell": {"a": 6.55, "b": 5.872, "c": 5.34}, "sites": [["Mg", "4b", 0.2497, 0.1658, 0], ["Ga", "2a", 0, 0.3377, 0.4949], ["Sb", "2a", 0, 0.6579, 0.9945], ["N", "2a", 0, 0.3436, 0.1298], ["N", "2a", 0, 0.6499, 0.6212], ["N", "4b", 0.2482, 0.1757, 0.6063]], "relaxed_in": "r²SCAN", "starting_structure": "a calculated one from the Alexandria database"}, "ground_state": {"method": "r²SCAN", "program": "our DFT code", "energy_above_hull_meV_per_atom": 0, "magnetic_order": "none"}, "notes_on_the_results": {"notes": ["VASP then ran HSE06 on two of the defect's structures and on the perfect cell, with the atoms held. Those are the states that were stable in r²SCAN or might become so, and the hybrid hasn't tested any other charge. The valence-band top is the perfect cell's highest level, moved by r²SCAN's step from its k-point to the true top, and the gap of 2.6 eV is HSE06's by our DFT code. These values leave out spin–orbit coupling, which hardly changes the ground state's gap.", "As the Fermi level rises through the gap, the defect's charge goes from +1 to 0. (+1/0) is shallow: no deeper state of its electron was found, and a hydrogen-like model with a calculated band mass of 0.2 free-electron masses binds it by roughly 0.034 eV. No negative state was found to be stable in the gap.", "Counting from the valence-band top, the study from r²SCAN's energies, in the same gap, has (+1/0) shallow, about 0.034 eV from the conduction-band bottom by a hydrogen-like model.", "At a charge of +1, it has 4 N at 1.91 to 1.94 Å, where Mg had 4 N at 2.06 to 2.10 Å.", "In HSE06 some of the charge is in a band at a charge of 0, so that state is left out.", "At a charge of −1 the extra electrons spread widely from each of the search's usual starting structures that settled in PBEsol, whose conduction band lies too low. So four distorted starting structures were relaxed again at a k-point where that band lies 0.68 eV higher. The lowest structure that kept those electrons localised was relaxed in r²SCAN at the usual k-point, and kept them there too.", "These further numbers aren't settled. A state at a charge of 0 isn't counted, since some of the charge is in a band. If it is counted, then by HSE06's own states, at +1 and 0, (+1/0) lies 0.49 eV inside the conduction band. The energy of so spread an electron depends on the cell. At its one k-point, the perfect crystal's lowest empty level lies 0.88 eV above the conduction-band bottom, and the electron gains up to 0.16 eV by exchange with itself.", "A shallow level's depth isn't the hybrid's own, since the model takes its mass and permittivity from the study in r²SCAN. HSE06 often makes so wide a gap too narrow, by a few tenths of an eV or, in the widest, by over 2 eV, so levels may lie further from one edge or both than is given, and one just inside the true gap may be missed."], "on_the_method": {"known_error": "Twenty donors' levels were 0.13 eV from measured ones on average, but the eight deeper than 0.1 eV were 0.3 off and the worst 1.2."}}, "run_times": {"this_property": ["Our DFT code, r²SCAN single point (16 atoms, 48 k-points): 5 s on 4 vCPUs (AMD EPYC 9R45).", "Our DFT code, HSE06 single point with band energies (16 atoms, 54 k-points, bands at 2 k-points): 60 s on 16 vCPUs (AMD EPYC).", "Our DFT code, r²SCAN single point with band energies (16 atoms, 108 k-points, bands at 4 k-points): 16 s on 4 vCPUs (AMD EPYC).", "Our DFT code, r²SCAN DFPT Γ-point phonons, permittivity and Born charges with their ground state (16 atoms, 72 k-points, 336-point k-mesh for the density and further k-points of its own for the field's response): 1.8 min on 16 vCPUs (AMD EPYC).", "pydefect, finite-size charge corrections, 12 runs: 2 s each on 4 vCPUs (Intel Xeon), summing to 24 s.", "Its runs, timed or not, include those on the perfect crystal, and the semilocal search for the defect's structures."]}}